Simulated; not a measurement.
{"fragment": "CH3CHOH", "formula": "C2H5O", "covered_by": "Me-amd*, 5 in the cell, or 3.1 a nm²", "abbreviations": {"Me-amd": "N,N'-dimethylacetamidinate, C4H9N2"}, "face": "Ru(0001)", "about": "Part of a network of reactions for the thermal atomic layer deposition of Ru on itself. The slab was cut from the crystal at rev-vdW-DF2's lattice (a = 2.711, c = 4.276 Å), and is 6.4 Å thick, with its lowest 50% of atoms held. In rev-vdW-DF2's tests of this slab with Cl, CO and an adatom, a finer k-mesh than the energies' moved an energy of adsorption by up to 0.01 eV (0.5%), a wider cell (where the site was the same) by 0.01 eV (0.6%), and more held layers by 0.07 eV (3.3%), where the percentages are of those energies' mean size.", "method": "Plane-wave PAW DFT in our DFT code. rev-vdW-DF2 made the structures and vibrations, from starts that learned potentials proposed, and r²SCAN+rVV10, optB88-vdW and RPBE are single points on those structures. optB88-vdW is close kin to rev-vdW-DF2, so their agreement shows little. RPBE has no dispersion, so it binds large fragments too weakly, to the slab and to each other. A star marks what is adsorbed. Energies are electronic, with no zero-point energy unless they say so. PET-MAD ran with D3 dispersion. The slab is Ru100, with its lowest 50 atoms held, in a cell of 1.59 nm² by 25 Å, with a dipole correction. Its k-mesh is 2×2 shifted for structures and 3×3 shifted for energies, which are extrapolated from a Gaussian smearing of 0.2 eV. Each energy had a search for lower electronic states. rev-vdW-DF2's also tested for a magnet, and the other methods have spin only where it found one. In a bond or a structure the slab's atoms are marked (s) and the layer's (l), and z is from the slab's highest atom under the layer alone. Atoms count as bonded within 1.22 times the sum of their covalent radii plus 0.1 Å, and hollows of different stacking aren't told apart. Wavenumbers are with the slab held still, so by the reduced mass the stretch of a bond to one of its atoms is too low, by up to about half where that atom is much the lighter. The layer is held still too, so the stretch of a heavy atom's bond to one of its light atoms can be several times too low. The layer's copies are spectators, and whatever the equation names is added to them. Every structure has that same count, which stay whole on the slab but are arranged anew, and its energy is taken against the layer alone, as its own search arranged it, which needn't be the lowest way. What is added can squeeze the spectators into the rest of a small cell, which can cost more than on a wide face at this coverage. Only a metal atom that is added, bare or in a complex, may bond to spectators, and not if one of its ligands is their like. Any other bond to one counts as another species, and so as another step. Whether such a layer would form, or last at a process's temperature, isn't tested here.", "the_layer_alone_in_rev-vdW-DF2": {"copies_by_their_bonds": {"N to 1 Ru (×2)": 3, "N to 1 Ru; N to 2 Ru": 2}}, "known_errors": ["Against 9 binding energies of H, O and small molecules on Ru, Rh and Ir, derived from measurements, the mean absolute error was 0.33 eV (29% of the mean size) in rev-vdW-DF2, 0.49 (43%) in r²SCAN+rVV10, 0.33 (29%) in optB88-vdW and 0.29 (25%) in RPBE. In rev-vdW-DF2, all of them were too strong. RPBE's error is mostly that of NH₃ and two alkanes, which it binds too weakly or not at all. In rev-vdW-DF2, 7 differences between them of over 0.2 eV (0.61 on average) were 25% off, and 100% had the right sign. So rev-vdW-DF2 missed our pass mark (0.2 eV and 25%, with differences under 50% off and 85% right in sign). Trends between faces are barely tested. No measured case had a halogen, a precursor or a large ligand, or was on Mo or a compound.", "That check is of clean faces. Among spectators only two values were checked, water's binding among O on Ru and CO's barrier to burning among O on Rh (with 0.44 of a layer, against the measured 0.5), and the mean absolute error was 0.18 eV (20% of the mean size) in rev-vdW-DF2, 0.33 (37%) in r²SCAN+rVV10, 0.18 (21%) in optB88-vdW and 0.27 (30%) in RPBE. These are too few for a pass.", "A lower arrangement may exist. A fragment that is no step's reactant has seldom had such a start.", "Of 161 random states and tops on covered faces, a search twice as long from another seed found one lower by over 0.1 eV for 29 (18%), by 1.12 eV at most, and only a higher one for 25. It found one for 1 of the 2 that had none.", "In 14 random cases with no spin in the narrower cells, VASP's r²SCAN+rVV10 gave the saddles' heights over their two ends within 0.008 eV of this program's on average (1.0% of their mean size), and 0.04 eV at worst."], "search": "The learned potential PET-MAD relaxed 73 starts, and then 32 changes to the lowest. Some were set aside, as two spectators came within bonding distance (1 start). Another learned potential relaxed the lowest again. DFT relaxed 4 of the proposed structures.", "reaction": "2 CH4(g) + H2O(g) → CH3CHOH* + 2.5 H2(g)", "its_energy_eV": {"covered": {"rev-vdW-DF2": 2.16, "r²SCAN+rVV10": 2.19, "optB88-vdW": 2.07, "RPBE": 4.2, "range": "2.13 eV, 80% of their mean size (0.12 eV without RPBE)", "signs": "agree"}, "clean": {"rev-vdW-DF2": 1.23, "r²SCAN+rVV10": 1.24, "optB88-vdW": 1.26, "RPBE": 2.47}}, "rise_from_the_clean_face_eV": {"rev-vdW-DF2": 0.93, "r²SCAN+rVV10": 0.95, "optB88-vdW": 0.82, "RPBE": 1.73, "range": "0.91 eV, 82% of their mean size (0.13 eV without RPBE)", "signs": "agree"}, "in_rev-vdW-DF2": {"bonded": "C to 1 Ru; O to 1 Ru", "bonded_on_the_clean_face": "C to 2 Ru; H to 1 Ru; O to 1 Ru", "bonds_to_the_slab_Å": {"C5–Ru(s)": [2.15], "O7–Ru(s)": [2.29]}, "own_bonds_Å": {"C1–H2": 1.09, "C1–H3": 1.11, "C1–H4": 1.12, "C1–C5": 1.51, "C5–H6": 1.1, "C5–O7": 1.48, "O7–H8": 1.0}, "bader_charge_e": -0.34, "bader_charges_e": {"C1": 0.01, "H2": 0.01, "H3": -0.03, "H4": -0.01, "C5": 0.21, "H6": 0.01, "O7": -1.03, "H8": 0.51}, "work_function_eV": {"the_layer_alone": 2.63, "with_it": 2.69}, "wavenumbers_cm-1": "117 175 205 215 284 317 448 475 602 780 893 982 995 1100 1169 1283 1333 1385 1420 2766 2841 2970 3080 3137", "to_the_nearest_spectators_Å": ["H2–H(l) 2.01", "H4–H(l) 2.19", "O7–H(l) 2.22"], "structure_Å": "C1 0.00 0.00 2.72; H2 -0.93 0.57 2.73; H3 0.27 -0.27 3.76; H4 -0.21 -0.96 2.19; C5 1.11 0.75 2.02; H6 1.42 1.64 2.59; O7 2.24 -0.21 2.09; H8 3.07 0.27 1.83; Ru(s) 0.78 1.41 0.00; Ru(s) 2.13 -0.84 -0.11; H(l) -2.87 0.76 2.24; H(l) -1.83 -1.74 3.42; H(l) 1.65 -2.13 3.05"}, "notes": ["Some of the clean face's values are from a cell of another width."], "run_times": ["a search for a fragment's layers with the learned potential PET-MAD (220 atoms): 5,787 s on 16 vCPUs (AMD EPYC).", "anneals by molecular dynamics, and relaxations with a learned potential, and not DFT (175 atoms): 136 s on one shared H100.", "relaxations with a learned potential, and not DFT, 2 runs (175 to 183 atoms): 3 to 4 s each on one shared H100.", "rev-vdW-DF2 relaxation of a slab in our DFT code, 8 runs (175 to 183 atoms): 212 to 1,236 s each on 16 vCPUs (AMD EPYC, Intel Xeon).", "rev-vdW-DF2 single point on a slab in our DFT code, with a search for lower electronic states, 4 runs (175 to 183 atoms): 58 to 1,152 s each on 16 vCPUs (AMD EPYC).", "a search for a fragment's poses with the learned potential PET-MAD (108 atoms): 551 s on 16 vCPUs (AMD EPYC).", "a search for a fragment's poses among spectators with the learned potential PET-MAD (183 atoms): 1,293 s on 16 vCPUs (AMD EPYC).", "r²SCAN+rVV10 single point on a slab in our DFT code, with a search for lower electronic states, 2 runs (175 to 183 atoms): 311 to 1,160 s each on 16 vCPUs (AMD EPYC, Intel Xeon).", "optB88-vdW single point on a slab in our DFT code, with a search for lower electronic states, 2 runs (175 to 183 atoms): 117 to 159 s each on 16 vCPUs (AMD EPYC).", "RPBE single point on a slab in our DFT code, with a search for lower electronic states, 2 runs (175 to 183 atoms): 86 to 496 s each on 16 vCPUs (AMD EPYC, Intel Xeon).", "rev-vdW-DF2 force constants of an adsorbate by finite differences in our DFT code, 2 runs (183 atoms): 901 to 1,303 s each on 16 vCPUs (AMD EPYC, Intel Xeon)."]}